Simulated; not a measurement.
{"formula": "MgPdAg", "space_group": "Cm", "property": "relaxed structure and formation energy", "method": {"name": "r²SCAN", "program": "dft", "known_error": "On alloys and other crystals with few anions or none in our tests, it missed measured formation enthalpies by 0.05 eV per atom and volumes by 1.5% on average. Its competing phases and elements may have used any of our builds. Put on one zero, their energies agreed within 0.13 meV per atom in nine of ten, but about one magnetic run in fifty ended in another state."}, "notes": ["A learned potential took the relaxation's first steps, and DFT finished it. No distortion of lower symmetry was looked for, except any that an order of spins or orbitals brings, so the crystal may be unstable against one.", "The hull is built from a list of measured and predicted phases of these elements, in the same method. Most of those were relaxed by a learned potential and then loosely by DFT, which in a few left the potential's cell as it was.", "In our tests the cohesive energies of 22 transition metals missed by 0.4 eV per atom on average, and a compound carries its elements' errors in proportion.", "The states at the Fermi level are averaged over about 0.1 eV.", "A label such as Mg1 counts that element's sites, in the structure's order.", "The formation energy is relative to hcp Mg, fcc Pd (ferromagnetic in r²SCAN, unlike the real metal; the moments lower that metal by about 10 meV per Pd atom) and fcc Ag.", "Our list of phases has no other structure of this formula, so none was compared."], "values": {"formation_energy_eV_per_atom": -0.418, "energy_above_hull_meV_per_atom": 60, "cohesive_energy_eV_per_atom": 3.31, "band_gap_eV": 0.0, "states_at_fermi_level_per_eV_per_atom": 0.23, "unenhanced_sommerfeld_coefficient_mJ_per_K2_per_mol_of_atoms": 0.54, "density_g_per_cm3": 8.11, "volume_Å3_per_atom": 16.29, "magnetic_order": "none", "dimensions_of_bonding": 3, "is_polar": true, "nearest_neighbours_Å": {"Mg–Pd": 2.75, "Mg–Ag": 2.77, "Ag–Ag": 2.78}, "neighbours": {"Mg1": "6 Pd at 2.76 to 2.91 Å, 4 Ag (1 at 2.80, 1 at 2.84 and 2 at 2.86 Å) and 2 Mg at 3.03 Å [cuboctahedron]", "Mg2": "5 Pd at 2.75 to 2.89 Å, 5 Ag (1 at 2.77, 2 at 2.80 and 2 at 2.90 Å) and 2 Mg at 3.03 Å [cuboctahedron]", "Pd1": "5 Mg at 2.75 to 2.89 Å, 5 Ag (1 at 2.80, 2 at 2.84 and 2 at 2.96 Å) and 2 Pd at 2.92 Å [cuboctahedron]", "Pd2": "6 Mg at 2.77 to 2.91 Å, 4 Ag (1 at 2.81, 1 at 2.84 and 2 at 2.92 Å) and 2 Pd at 2.92 Å [cuboctahedron]", "Ag1": "3 Ag (1 at 2.78 and 2 at 2.85 Å), 5 Pd (1 at 2.80, 1 at 2.81 and 3 at 2.84 Å) and 4 Mg (2 at 2.86 and 2 at 2.90 Å) [cuboctahedron]", "Ag2": "5 Mg (1 at 2.77, 3 at 2.80 and 1 at 2.84 Å), 3 Ag (1 at 2.78 and 2 at 2.85 Å) and 4 Pd (2 at 2.92 and 2 at 2.96 Å) [cuboctahedron]"}, "lowest_mixture_of_other_formulas": [{"formula": "MgPd", "space_group": "Pm-3m", "share_of_atoms": 0.667, "formation_energy_eV_per_atom": -0.717, "structure_is_from": "the Materials Project"}, {"formula": "Ag", "share_of_atoms": 0.333}], "energy_above_that_mixture_meV_per_atom": 60}, "structure": {"cell": {"a": 8.65, "b": 4.118, "c": 5.643, "beta": 103.48}, "sites": [["Mg", "2a", 0, 0, 0], ["Mg", "2a", 0.3163, 0, 0.6504], ["Pd", "2a", 0.329, 0, 0.1426], ["Pd", "2a", 0.6564, 0, 0.8189], ["Ag", "2a", 0.6596, 0, 0.3176], ["Ag", "2a", 0.9878, 0, 0.492]], "relaxed_in": "r²SCAN", "before_relaxation": {"source": "a calculated one from the Open Quantum Materials Database", "space_group": "Cm", "cell": {"a": 8.74, "b": 4.131, "c": 5.673, "beta": 103.86}, "sites": [["Mg", "2a", 0, 0, 0], ["Mg", "2a", 0.3164, 0, 0.6483], ["Pd", "2a", 0.3286, 0, 0.14], ["Pd", "2a", 0.6571, 0, 0.8183], ["Ag", "2a", 0.6594, 0, 0.3167], ["Ag", "2a", 0.9877, 0, 0.4923]]}}, "notes_on_the_results": {"notes": ["No lower state came from starting with parallel spins."]}, "run_times": {"relaxation_and_ground_state": ["The learned potential PET-MAD, first guess at the structure, which DFT may not use (6 atoms): 15 s on 4 vCPUs (AMD EPYC).", "r²SCAN single point, 5 runs (6 atoms): from 14 s (360 k-points, light settings) to 35 s (972 k-points) on 4 vCPUs (AMD EPYC), summing to 1.9 min.", "r²SCAN relaxation, 2 runs (6 atoms): 15 s (450 k-points, 7 steps) and 19 s (972 k-points, 4 steps) on 16 vCPUs (AMD EPYC).", "r²SCAN single point with band energies (6 atoms, 480 k-points, bands at 598 k-points): 21 s on 16 vCPUs (AMD EPYC).", "Together these used 23 vCPU-minutes."]}}